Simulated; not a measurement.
{"formula": "GaN", "space_group": "F-43m", "property": "relaxed structure and ground state", "method": {"name": "optB88-vdW", "program": "VASP 6.6.1", "in_general": "The crystal is relaxed with density functional theory in VASP, a plane-wave PAW code, using optB88-vdW, a nonlocal van der Waals functional, with spin. DFT starts from a learned potential's guess (PET-MAD or PET-OMat) where that lies near the starting structure, and from the starting structure too where the guess goes far. A few collinear magnetic orders are tried wherever a moment survives, and the relaxation keeps the starting symmetry unless such an order lowers it. All this is at 0 K, for perfectly ordered crystals, without zero-point energy, spin–orbit coupling or a Hubbard U. VASP gives the energies, forces and stresses, and our own optimiser moves the atoms and the cell, with the stress corrected for the finite cutoff."}, "values": {"volume_Å3_per_atom": 11.72, "density_g_per_cm3": 5.93, "formation_energy_eV_per_atom": -0.575, "band_gap_eV": 1.59, "least_direct_gap_eV": 1.59, "magnetic_order": "none"}, "structure": {"cell": {"a": 4.543}, "sites": [["Ga", "4a", 0, 0, 0], ["N", "4c", 0.25, 0.25, 0.25]], "relaxed_in": "optB88-vdW", "starting_structure": "a calculated one from the Open Quantum Materials Database", "before_relaxation": {"space_group": "F-43m", "cell": {"a": 4.516}, "sites": [["Ga", "4a", 0, 0, 0], ["N", "4c", 0.25, 0.25, 0.25]]}}, "notes_on_the_results": {"notes": ["Relaxed GaN: space group F-43m, 2 atoms in the primitive cell, 11.72 Å³ per atom, 5.93 g/cm³", "Neighbours: Ga has 4 N at 1.97 Å [GaN₄ tetrahedron]. N has 4 Ga at 1.97 Å. The shortest Ga–Ga distance is 3.21 Å.", "Formation energy: −0.575 eV per atom, from α-Ga (space group Cmce) and N₂ molecules.", "Magnetism: no moments survive from a start with parallel spins.", "Band gap (optB88-vdW): 1.59 eV, direct, at Γ."]}, "run_times": {"this_calculation": ["VASP, optB88-vdW single point, 2 runs (2 atoms): 10 s (6×6×6 k-mesh, spin-polarised, light settings) and 11 s (9×9×9 k-mesh) on 16 vCPUs.", "The learned potential PET-OMat, finite-difference Hessian to precondition DFT's relaxation (2 atoms): 8 s on 4 vCPUs (AMD EPYC).", "VASP, optB88-vdW relaxation (2 atoms, 6×6×6 k-mesh, 3 steps): 16 s on 16 vCPUs (Intel Xeon).", "VASP, optB88-vdW single point with band energies (2 atoms, 7×7×7 k-mesh, bands at 98 k-points): 15 s on 16 vCPUs (AMD EPYC).", "Together these used 14 vCPU-minutes."]}}